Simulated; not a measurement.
{"formula": "Ca2Nb2O7", "space_group": "Fd-3m", "property": "Seebeck coefficient against doping and temperature", "of": {"carriers": "holes"}, "method": {"name": "Boltzmann equation at a constant relaxation time, on HSE06's bands with spin–orbit coupling, as our own script fitted them to its levels and r²SCAN's", "program": "The DFT code and BoltzTraP2 26.3.1"}, "notes": ["BoltzTraP2 interpolated the bands from 27 k-points that symmetry leaves distinct, and misses further points near the edges by about 2 meV.", "Each mass is that of one parabolic band with as many holes and the same conductivity or Seebeck coefficient.", "While one sign of carrier conducts, the coefficient depends on how the relaxation time changes with energy, and not on its length. The second set of values has scattering in proportion to the density of states, which in doped crystals missed measurements by more, nearly always falling short, and sometimes had the wrong sign.", "Doping only moves the Fermi level in the static crystal's bands, which is crude at 10²¹ per cm³. Phonon drag and polarons are left out, and whether the crystal can be so doped or so heated isn't calculated.", "The remaining notes are on the crystal's structure and ground state.", "A real form can lie above another if it is made at high pressure or temperature. DFT can also misrank two forms, as r²SCAN puts rutile above anatase, and hcp Co above bcc.", "The gap in r²SCAN is typically 20 to 30% too narrow, by our tests."], "caution": "Some of these results are doubtful; see the notes after them.", "structure": {"origin_choice": 2, "cell": {"a": 10.435}, "sites": [["Ca", "16c", 0, 0, 0], ["Nb", "16d", 0.5, 0.5, 0.5], ["O", "8a", 0.125, 0.125, 0.125], ["O", "48f", 0.4325, 0.125, 0.125]], "relaxed_in": "r²SCAN", "starting_structure": "a calculated one from the Materials Project"}, "values": {"net_doping_per_cm3": [1e+18, 1e+19, 1e+20, 1e+21], "seebeck_coefficient_microvolt_per_K": {"300 K": [691, 493, 299, 129], "600 K": [779, 581, 383, 191], "900 K": [816, 618, 420, 222]}, "seebeck_coefficient_with_scattering_by_density_of_states_microvolt_per_K": {"300 K": [608, 411, 221, 68], "600 K": [721, 523, 326, 147], "900 K": [797, 599, 402, 217]}, "conductivity_over_relaxation_time_1e18_per_ohm_m_s": {"300 K": [0.0099, 0.099, 0.97, 8.7], "600 K": [0.0072, 0.072, 0.71, 6.5], "900 K": [0.0054, 0.054, 0.54, 5.0]}, "fermi_level_below_the_valence_band_top_eV": {"300 K": [-0.14, -0.08, -0.02, 0.07], "600 K": [-0.35, -0.23, -0.11, 0.02], "900 K": [-0.58, -0.4, -0.22, -0.03]}, "conductivity_mass_in_electron_masses": {"300 K": [2.9, 2.9, 2.9, 3.3], "600 K": [3.9, 3.9, 4.0, 4.4], "900 K": [5.2, 5.2, 5.3, 5.7]}, "seebeck_mass_in_electron_masses": {"300 K": [4.6, 4.6, 4.7, 5.0], "600 K": [4.6, 4.6, 4.6, 4.4], "900 K": [4.1, 4.1, 4.0, 3.9]}, "highest_power_factor_over_relaxation_time_1e10_W_per_m_K2_s": {"300 K": 15, "600 K": 24, "900 K": 25}, "doping_at_that_power_factor_per_cm3": {"300 K": 8e+20, "600 K": 1e+21, "900 K": 1e+21}, "seebeck_coefficient_at_that_power_factor_microvolt_per_K": {"300 K": 146, "600 K": 191, "900 K": 222}, "gap_of_these_bands_eV": 2.92}, "ground_state": {"method": "r²SCAN", "program": "dft", "energy_above_hull_meV_per_atom": 40, "magnetic_order": "none"}, "notes_on_the_results": {"notes": ["The bands are r²SCAN's, corrected by a fit to HSE06's own levels at 29 k-points. Near the edges the fit misses a point that is left out of it by about 1 meV, on average.", "The bands have a gap of 2.92 eV, against a gap of 1.97 eV in r²SCAN with spin–orbit coupling.", "Within 0.3 eV of their top, the valence bands have maxima at Γ (one valley, shared by 2 bands) and at Γ (one valley, 0.03 eV lower).", "The highest power factor is sought among the dopings of 10¹⁷ to 10²¹ per cm³ that give the coefficient the carriers' own sign, and leave the Fermi level within 0.5 eV of the gap. At 600 and 900 K it is still rising at one of those limits.", "The remaining notes are on the crystal's structure and ground state.", "The crystal lies 40 meV per atom above another structure of this formula, in space group Pna2_1."], "on_the_method": {"known_error": "In our only tests with gaps over 1 eV in r²SCAN, on three oxides and TiCoSb, whose gaps reach 2.2 eV, it fell short of all 14 measured coefficients, typically by a third."}}, "run_times": {"this_property": ["r²SCAN+SOC single point with band energies, 4 runs (22 atoms, 3×3×3 k-mesh): from 9 s (bands at 7 k-points) to 33 s (bands at 34 k-points) on 16 vCPUs (AMD EPYC), summing to 62 s.", "Gaussian-process model of a hybrid's correction to the bands, 3 runs: 1 s each on 4 vCPUs, summing to 3 s.", "HSE06+SOC single point with band energies, 3 runs (22 atoms, 16 k-points, light settings): from 67 s (bands at 8 k-points) to 73 s (bands at 9 k-points) on 32 vCPUs (AMD EPYC), summing to 3.5 min.", "BoltzTraP2, band interpolation and Boltzmann transport (22 atoms, 14 bands, 27 irreducible k-points): 4 s on 4 vCPUs (AMD EPYC).", "BoltzTraP2, band interpolation and search for valleys (22 atoms, 14 bands, 27 irreducible k-points): 2 s on 4 vCPUs (AMD EPYC).", "Together these used 2.2 vCPU-hours."]}}